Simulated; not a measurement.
{"formula": "Cu2CdSiTe4", "space_group": "I-42m", "property": "point defect", "of": {"defect": "Ni on Cu's site"}, "method": {"name": "DD-RSH-CAM supercell at one k-point, with the atoms held where r²SCAN+rVV10 left them after a search in PBEsol, and corrected for its size", "program": "VASP 6.6.1, with our DFT code for the band gap and the permittivities, and pydefect 0.10.1 for the correction", "known_error": "Only four levels of V to Ni in semiconductors were checked, which were 0.5 eV from measured ones on average and up to 1.2."}, "notes": ["Charges from +3 to −1 were calculated, in a supercell of 48 atoms whose images lie 11.3 Å apart. There, at one mean-value k-point, away from Γ, VASP relaxed 19 defect structures with PBEsol, and then, with r²SCAN+rVV10, the best at each charge that the defect held. A relaxation stops, often at its first step in the second functional, once it is predicted to gain under 4 meV more in the first or 8 meV in the second, and that gain is counted. One that runs out of steps may have up to 50 meV left. The size correction (after Kumagai and Oba) uses a static permittivity of 12.4 to 12.6 by axis.", "Where Ni has a partly filled d or f shell, its levels are less sure, since its structures and spins are r²SCAN's, and a hybrid too can misplace such a shell.", "Only the nearest neighbours are listed, so longer bonds may be left out.", "The remaining notes are on the crystal's structure and ground state.", "r²SCAN+rVV10 puts Cu's and Ag's filled d levels too high, so such a compound's gap is typically 0.6 to 1.1 eV too narrow, and can close.", "With spin–orbit coupling a gap in r²SCAN+rVV10 is usually too narrow, so it needn't be nearer the real one than the gap without."], "caution": "Some of these results are doubtful; see the notes after them.", "values": {"host_band_gap_eV": 1.51, "stable_charges": [1, 0], "transition_levels": [{"charges": "+1/0", "above_valence_band_eV": 0.95, "below_conduction_band_eV": 0.55}]}, "structure": {"cell": {"a": 6.116, "c": 11.785}, "sites": [["Cu", "4d", 0, 0.5, 0.25], ["Cd", "2a", 0, 0, 0], ["Si", "2b", 0, 0, 0.5], ["Te", "8i", 0.2299, 0.2299, 0.3652]], "relaxed_in": "r²SCAN+rVV10", "starting_structure": "a calculated one from the Materials Project"}, "ground_state": {"method": "r²SCAN+rVV10", "program": "our DFT code", "energy_above_hull_meV_per_atom": 8, "magnetic_order": "none"}, "notes_on_the_results": {"notes": ["VASP then ran DD-RSH-CAM on three of the defect's structures and on the perfect cell, with the atoms held. Those are the states that were stable in r²SCAN or might become so, and the hybrid hasn't tested any other charge. The valence-band top is the perfect cell's highest level, moved by r²SCAN's step from its k-point to the true top, and the gap of 1.5 eV is DD-RSH-CAM's by our DFT code. These values leave out spin–orbit coupling, which narrows the ground state's gap by 0.17 eV. DD-RSH-CAM's share of exact exchange falls from 100% at short range to 9% at long range, which is the inverse of the crystal's electronic permittivity, and is half way between at 0.4 Å. In our tests DD-RSH-CAM gives Cu₂O its measured gap, but makes those of CuCl, CuBr and CuI 0.5 to 0.8 eV too wide.", "As the Fermi level rises through the gap, the defect's charge goes from +1 to 0. (+1/0) lies 0.95 eV above the valence-band top and 0.55 eV below the conduction-band bottom. No negative state was found to be stable in the gap.", "Counting from the valence-band top, the study from r²SCAN+rVV10's energies, in HSE06's gap of 1.3 eV, has (+1/0) at 0.37 eV; (0/−1) at 0.98 eV. That puts (+1/0) 0.93 eV and (0/−1) 0.31 eV below HSE06's conduction-band bottom.", "At a charge of +1, with two unpaired electrons and 94% of the atoms' spin on one Ni, it has 4 Te at 2.53 to 2.55 Å, where Cu had 4 Te at 2.56 Å. At a charge of 0, with one unpaired electron and 97% of the atoms' spin on one Ni, it has 4 Te at 2.51 Å, where Cu had 4 Te at 2.56 Å.", "At a charge of +1, DD-RSH-CAM leaves a force of 0.8 eV/Å, net of any in the perfect cell, on an atom, so that state might gain up to some tenths of an eV by relaxing."]}, "run_times": {"this_property": ["Our DFT code, r²SCAN DFPT permittivity and Born charges with their ground state (8 atoms, 200 k-points, further k-points of its own for the field's response): 65 s on 4 vCPUs (AMD EPYC 9R05).", "Our DFT code, RPA@r²SCAN dielectric matrix at one q-point with its ground state (8 atoms, 4 k-points, 920 empty bands, 150 eV screening cutoff): 21 s on 16 vCPUs (AMD EPYC).", "Our DFT code, DD-RSH-CAM single point (8 atoms, 75 k-points): 45 s on 16 vCPUs (AMD EPYC).", "Our DFT code, DD-RSH-CAM's screened stand-in single point with band energies (8 atoms, 75 k-points, bands at 3 k-points): 79 s on 16 vCPUs (AMD EPYC).", "Our DFT code, r²SCAN single point, 2 runs (8 atoms): 11 s (75 k-points) and 17 s (200 k-points) on 4 vCPUs (Intel Xeon).", "Our DFT code, r²SCAN single point with band energies, 3 runs (8 atoms, 5×5×5 k-mesh): from 7 s (bands at 4 k-points) to 17 s (bands at 70 k-points) on 4 vCPUs (AMD EPYC), summing to 32 s.", "Our DFT code, HSE06 single point with band energies (8 atoms, 75 k-points, bands at 3 k-points): 75 s on 16 vCPUs (Intel Xeon).", "Our DFT code, r²SCAN DFPT Γ-point phonons, permittivity and Born charges with their ground state (8 atoms, 200 k-points, further k-points of its own for the field's response): 4.3 min on 4 vCPUs (Intel Xeon 6975P-C).", "pydefect, finite-size charge corrections, 22 runs: 2 to 4 s each on 4 vCPUs, summing to 51 s.", "Its runs, timed or not, include those on the perfect crystal, and the semilocal search for the defect's structures."]}}